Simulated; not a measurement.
{"formula": "Fe12O13", "space_group": "P1", "property": "electric field gradients and quadrupole couplings", "method": {"name": "r²SCAN+U (U = 2.5 eV on Fe)", "program": "dft", "known_error": "In our tests on 74 crystals, none a known magnet or with a U, 83 quadrupole couplings lay typically 10% from the measured ones, but small ones can be far off, and in four salts with nearly degenerate d orbitals Fe's Mössbauer splittings were mostly 1.6 to 3 times too large."}, "notes": ["The gradients are for atoms at rest. Vzz is the tensor's principal value of largest size. A coupling is the size of eQVzz/h, for the isotope's tabulated quadrupole moment Q (Stone, IAEA, INDC(NDS)-0833, 2021). A site's number counts its element's sites in the structure's order.", "The gradients are those of the magnetic state, whose order, uneven filling of the orbitals or slight distortion can give a site a gradient or an asymmetry that the structure's symmetry forbids. Where it makes a site's atoms differ, the largest is given. An NQR line leaves out the hyperfine field of that order, which would split it.", "The remaining notes are on the crystal's structure and ground state.", "In our tests on oxides, the gap in r²SCAN with a U missed measured ones by 0.5 eV on average, and was about as often too wide as too narrow.", "r²SCAN+U can choose the wrong magnetic order, or give one to a crystal that really has none.", "With a U, an order of the d orbitals can distort a crystal far more than it really does."], "caution": "Some of these results are doubtful; see the notes after them.", "values": {"sites": {"Fe1": {"Vzz_1e21_V_per_m2": -3.07, "asymmetry": 0.24}, "Fe2": {"Vzz_1e21_V_per_m2": 13.4, "asymmetry": 0.37}, "Fe3": {"Vzz_1e21_V_per_m2": 15.2, "asymmetry": 0.1}, "Fe4": {"Vzz_1e21_V_per_m2": 13.3, "asymmetry": 0.26}, "Fe5": {"Vzz_1e21_V_per_m2": 16.8, "asymmetry": 0.3}, "Fe6": {"Vzz_1e21_V_per_m2": 17.0, "asymmetry": 0.33}, "Fe7": {"Vzz_1e21_V_per_m2": -3.19, "asymmetry": 0.6}, "Fe8": {"Vzz_1e21_V_per_m2": 15.5, "asymmetry": 0.06}, "Fe9": {"Vzz_1e21_V_per_m2": 15.3, "asymmetry": 0.13}, "Fe10": {"Vzz_1e21_V_per_m2": 10.8, "asymmetry": 0.33}, "Fe11": {"Vzz_1e21_V_per_m2": 15.1, "asymmetry": 0.14}, "Fe12": {"Vzz_1e21_V_per_m2": 14.4, "asymmetry": 0.11}, "O1": {"Vzz_1e21_V_per_m2": 1.17, "asymmetry": 0.92, "Vzz_axis": "at 79° to its shortest bond (to Fe)", "isotope": "17O", "quadrupole_coupling_size_MHz": 0.722, "highest_NQR_line_MHz": 0.194}, "O2": {"Vzz_1e21_V_per_m2": 1.79, "asymmetry": 0.86, "Vzz_axis": "towards a neighbouring Fe", "isotope": "17O", "quadrupole_coupling_size_MHz": 1.11, "highest_NQR_line_MHz": 0.299}, "O3": {"Vzz_1e21_V_per_m2": 0.49, "asymmetry": 0.22, "Vzz_axis": "at 75° to its shortest bond (to Fe)", "isotope": "17O", "quadrupole_coupling_size_MHz": 0.304, "highest_NQR_line_MHz": 0.09}, "O4": {"Vzz_1e21_V_per_m2": 0.84, "asymmetry": 0.61, "Vzz_axis": "at 66° to its shortest bond (to Fe)", "isotope": "17O", "quadrupole_coupling_size_MHz": 0.52, "highest_NQR_line_MHz": 0.147}, "O5": {"Vzz_1e21_V_per_m2": -1.16, "asymmetry": 0.85, "Vzz_axis": "towards a neighbouring Fe", "isotope": "17O", "quadrupole_coupling_size_MHz": 0.721, "highest_NQR_line_MHz": 0.195}, "O6": {"Vzz_1e21_V_per_m2": -2.44, "asymmetry": 0.69, "Vzz_axis": "towards a neighbouring Fe", "isotope": "17O", "quadrupole_coupling_size_MHz": 1.51, "highest_NQR_line_MHz": 0.421}, "O7": {"Vzz_1e21_V_per_m2": 1.85, "asymmetry": 0.33, "Vzz_axis": "at 16° to its shortest bond (to Fe)", "isotope": "17O", "quadrupole_coupling_size_MHz": 1.15, "highest_NQR_line_MHz": 0.336}, "O8": {"Vzz_1e21_V_per_m2": 1.31, "asymmetry": 0.66, "Vzz_axis": "at 13° to its shortest bond (to Fe)", "isotope": "17O", "quadrupole_coupling_size_MHz": 0.81, "highest_NQR_line_MHz": 0.227}, "O9": {"Vzz_1e21_V_per_m2": -2.8, "asymmetry": 0.65, "Vzz_axis": "at 87° to its shortest bond (to Fe)", "isotope": "17O", "quadrupole_coupling_size_MHz": 1.73, "highest_NQR_line_MHz": 0.485}, "O10": {"Vzz_1e21_V_per_m2": -1.82, "asymmetry": 0.61, "Vzz_axis": "towards a neighbouring Fe", "isotope": "17O", "quadrupole_coupling_size_MHz": 1.13, "highest_NQR_line_MHz": 0.318}, "O11": {"Vzz_1e21_V_per_m2": -2.66, "asymmetry": 0.57, "Vzz_axis": "towards a neighbouring Fe", "isotope": "17O", "quadrupole_coupling_size_MHz": 1.65, "highest_NQR_line_MHz": 0.468}, "O12": {"Vzz_1e21_V_per_m2": -0.99, "asymmetry": 0.17, "Vzz_axis": "at 80° to its shortest bond (to Fe)", "isotope": "17O", "quadrupole_coupling_size_MHz": 0.613, "highest_NQR_line_MHz": 0.183}, "O13": {"Vzz_1e21_V_per_m2": 1.19, "asymmetry": 0.35, "Vzz_axis": "at 13° to its shortest bond (to Fe)", "isotope": "17O", "quadrupole_coupling_size_MHz": 0.738, "highest_NQR_line_MHz": 0.216}}}, "structure": {"cell": {"a": 6.776, "b": 6.827, "c": 6.834, "alpha": 107.2, "beta": 107.36, "gamma": 107.53}, "sites": [["Fe", "1a", 0, 0, 0], ["Fe", "1a", 0.0563, 0.6989, 0.2252], ["Fe", "1a", 0.1455, 0.3839, 0.4502], ["Fe", "1a", 0.2279, 0.0791, 0.6751], ["Fe", "1a", 0.3179, 0.7745, 0.9189], ["Fe", "1a", 0.3955, 0.4783, 0.1472], ["Fe", "1a", 0.4749, 0.164, 0.3726], ["Fe", "1a", 0.5412, 0.8455, 0.5858], ["Fe", "1a", 0.6141, 0.5452, 0.8328], ["Fe", "1a", 0.6907, 0.2227, 0.0649], ["Fe", "1a", 0.847, 0.6369, 0.5278], ["Fe", "1a", 0.9263, 0.3083, 0.7537], ["O", "1a", 0.0454, 0.3387, 0.0867], ["O", "1a", 0.1361, 0.0648, 0.3274], ["O", "1a", 0.1979, 0.7221, 0.5755], ["O", "1a", 0.2834, 0.4331, 0.801], ["O", "1a", 0.343, 0.1141, 0.0407], ["O", "1a", 0.3943, 0.8178, 0.2581], ["O", "1a", 0.4953, 0.4923, 0.4793], ["O", "1a", 0.5582, 0.188, 0.6964], ["O", "1a", 0.6636, 0.9051, 0.9264], ["O", "1a", 0.725, 0.5464, 0.1689], ["O", "1a", 0.8016, 0.2975, 0.4363], ["O", "1a", 0.9145, 0.9682, 0.674], ["O", "1a", 0.9534, 0.671, 0.8847]], "relaxed_in": "r²SCAN+U (U = 2.5 eV on Fe)", "starting_structure": "a calculated one from the Materials Project"}, "ground_state": {"method": "r²SCAN+U", "program": "dft", "energy_above_hull_meV_per_atom": 31, "magnetic_order": "antiferromagnetic"}, "notes_on_the_results": {"notes": ["By Löwdin's projections, O11's p orbital along the axis of Vzz holds 1.79 electrons, and the two across it 1.73 each on average; O6's p orbital along the axis of Vzz holds 1.79 electrons, and the two across it 1.74 each on average; O9's p orbital along the axis of Vzz holds 1.80 electrons, and the two across it 1.73 each on average. These counts move charge from anions to cations, so they compare only between sites with like neighbours, and to about 0.03 electron. In our tests an imbalance of under 0.2 electron followed the gradient poorly.", "Where the asymmetry is near 1, Vzz's sign and axis say little.", "The remaining notes are on the crystal's structure and ground state.", "The crystal's relaxation began in space group R-3 with 25 atoms in the primitive cell, and didn't keep that symmetry.", "The lowest calculated mixture of competing phases rests on the fitted energy of Fe, with which that metal's compounds are usually off by 0.1 eV for each of its atoms, and seldom by over 0.3. Alloys and other metal-rich compounds of Fe are left out in r²SCAN+U, and one of them might lower the mixture.", "The electrons with a U may settle in several states, and this is the lowest that a search found in this cell."]}, "run_times": {"this_property": ["r²SCAN+U single point with electric field gradients (50 atoms, 90 k-points, spin-polarised): 11 min on 16 vCPUs (AMD EPYC).", "r²SCAN+U single point (50 atoms, 90 k-points, spin-polarised): 9.8 min on 16 vCPUs (AMD EPYC).", "Together these used 5.7 vCPU-hours."]}}